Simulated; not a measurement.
{"formula": "AuRhSe4", "space_group": "C2/m", "property": "electric field gradients and quadrupole couplings", "method": {"name": "r²SCAN", "program": "dft", "known_error": "These runs use's own PAW data, which differ from the ground state's."}, "notes": ["The gradients are for atoms at rest. Vzz is the tensor's principal value of largest size. A coupling is the size of eQVzz/h, for the isotope's tabulated quadrupole moment Q (Stone, IAEA, INDC(NDS)-0833, 2021). A site's number counts its element's sites in the structure's order.", "Spin–orbit coupling is left out, which can move the gradients at and beside Au. In our tests it moved some heavy elements' by next to nothing, and Bi's in Bi₂Se₃ by over half."], "caution": "Some of these results are doubtful; see the notes after them.", "structure": {"cell": {"a": 11.681, "b": 3.732, "c": 6.963, "beta": 122.87}, "sites": [["Au", "2a", 0, 0, 0], ["Rh", "2d", 0, 0.5, 0.5], ["Se", "4i", 0.1129, 0, 0.7854], ["Se", "4i", 0.3384, 0, 0.6195]], "relaxed_in": "r²SCAN", "starting_structure": "a calculated one from the Alexandria database"}, "values": {"sites": {"Au": {"Vzz_1e21_V_per_m2": -42.5, "asymmetry": 0.04, "Vzz_axis": "towards a neighbouring Se", "isotope": "197Au", "quadrupole_coupling_size_MHz": 562, "highest_NQR_line_MHz": 281}, "Rh": {"Vzz_1e21_V_per_m2": -2.08, "asymmetry": 0.86}, "Se1": {"Vzz_1e21_V_per_m2": -5.55, "asymmetry": 0.9}, "Se2": {"Vzz_1e21_V_per_m2": -34.7, "asymmetry": 0.05}}}, "ground_state": {"method": "r²SCAN", "program": "dft", "energy_above_hull_meV_per_atom": 96, "magnetic_order": "none"}, "notes_on_the_results": {"notes": ["By Löwdin's projections in the DFT code, Au's d orbitals hold 9.59 electrons, and dxy + dx²−y² − (dxz + dyz)/2 − dz² is +0.19, with z along the axis of Vzz. These counts move charge from anions to cations, so they compare only between sites with like neighbours, and to about 0.03 electron. A positive imbalance makes Vzz more positive, but uneven p orbitals, which aren't counted, often outweigh it.", "The gradient at Au is less sure than the known error says. Those of linear gold(I) were 11 to 38% too small, and those of square-planar gold(III) up to 1.9 mm/s off, most of all where the measured one is near zero.", "At Rh, Se1 and Se2, a coarser mesh of k-points may change the gradient by up to a quarter, or by 0.04 × 10²¹ V/m² where it is small.", "Where the asymmetry is near 1, Vzz's sign and axis say little.", "The remaining notes are on the crystal's structure and ground state.", "The crystal lies 96 meV per atom above another structure of this formula, one built by analogy with a form of AuIrSe₄, in space group P2/m.", "The ground state's bands, in r²SCAN, touch or overlap only slightly, and that functional can close a real gap."]}, "run_times": {"this_property": ["r²SCAN single point with electric field gradients (6 atoms, 3,388 k-points): 61 s on 16 vCPUs (Intel Xeon).", "r²SCAN single point with electric field gradients on a coarser k-mesh as a check (6 atoms, 1,600 k-points): 59 s on 4 vCPUs (Intel Xeon).", "r²SCAN single point (6 atoms, 735 k-points): 62 s on 4 vCPUs (Intel Xeon).", "Together these used 24 vCPU-minutes."]}}